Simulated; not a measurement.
{"formula": "Ti2CrIr2AuAl2", "space_group": "P-4m2", "property": "relaxed structure and formation energy", "method": {"name": "r²SCAN", "program": "dft", "known_error": "On magnetic metals in our tests, it missed measured formation enthalpies by 0.08 eV per atom and volumes by 2% on average. Its competing phases and elements may have used any of our builds. Put on one zero, their energies agreed within 0.13 meV per atom in nine of ten, but about one magnetic run in fifty ended in another state."}, "notes": ["A learned potential took the relaxation's first steps, and DFT finished it. No distortion of lower symmetry was looked for, except any that an order of spins or orbitals brings, so the crystal may be unstable against one.", "The values with spin–orbit coupling rest on a further run, with no atom moved and the spins started along c. All the others leave it out.", "The hull is built from a list of measured and predicted phases of these elements, in the same method. Most of those were relaxed by a learned potential and then loosely by DFT, which in a few left the potential's cell as it was.", "In our tests the cohesive energies of 22 transition metals missed by 0.4 eV per atom on average, and a compound carries its elements' errors in proportion.", "The states at the Fermi level are averaged over about 0.1 eV.", "A label such as Ir1 counts that element's sites, in the structure's order.", "Our list of phases has no other structure of this formula, so none was compared.", "r²SCAN puts the magnetic metals Cr, Fe and Co too low in energy beside many of their compounds, so one that has been made can seem unstable, most of all where that element is among its competing phases. In our tests, the formation energies of CoSb, Co₂P, Zr₂Co, HfCo₂, FeGe, FeSi and Cr₃Si lay about 0.1 to 0.2 eV per atom above measured ones, but those of Pt's alloys with Cr or Fe (CrPt₃, FePt, FePt₃ and Fe₃Pt) lay about as far below.", "r²SCAN can give a metal moments that are too large, or that the real one lacks, and can choose the wrong order."], "caution": "Some of these results are doubtful; see the notes after them.", "values": {"formation_energy_eV_per_atom": -0.695, "energy_above_hull_meV_per_atom": 74, "cohesive_energy_eV_per_atom": 5.41, "band_gap_eV": 0.0, "states_at_fermi_level_per_eV_per_atom": 0.47, "unenhanced_sommerfeld_coefficient_mJ_per_K2_per_mol_of_atoms": 1.1, "density_g_per_cm3": 11.19, "volume_Å3_per_atom": 14.53, "magnetic_order": "ferromagnetic", "kind_of_order_is_decided_in_this_method": false, "net_moment_μB_per_formula_unit": 1.05, "formation_energy_with_spin_orbit_eV_per_atom": -0.697, "band_gap_with_spin_orbit_eV": 0.0, "states_at_fermi_level_with_spin_orbit_per_eV_per_atom": 0.47, "dimensions_of_bonding": 3, "is_polar": false, "nearest_neighbours_Å": {"Ti–Cr": 2.62, "Ti–Ir": 2.62, "Cr–Al": 2.64, "Ir–Al": 2.64, "Au–Al": 2.68}, "neighbours": {"Ti": "2 Cr at 2.62 Å, 4 Ir (2 at 2.62 and 2 at 2.71 Å), 2 Au at 2.71 Å and 5 Al (1 at 3.00 and 4 at 3.06 Å)", "Cr": "4 Ti at 2.62 Å, 4 Al at 2.64 Å and 6 Ir (4 at 3.06 and 2 at 3.11 Å)", "Ir1": "4 Ti at 2.62 Å, 4 Al at 2.64 Å, 4 Cr at 3.06 Å and 2 Au at 3.11 Å", "Ir2": "4 Al at 2.68 Å, 4 Ti at 2.71 Å, 4 Au at 3.06 Å and 2 Cr at 3.11 Å", "Au": "4 Al at 2.68 Å, 4 Ti at 2.71 Å and 6 Ir (4 at 3.06 and 2 at 3.11 Å)", "Al": "2 Cr at 2.64 Å, 4 Ir (2 at 2.64 and 2 at 2.68 Å), 2 Au at 2.68 Å and 5 Ti (1 at 3.00 and 4 at 3.06 Å)"}, "lowest_mixture_of_other_formulas": [{"formula": "Ir2TiAl", "space_group": "I4/mmm", "share_of_atoms": 0.329, "formation_energy_eV_per_atom": -1.078, "structure_is_from": "OQMD"}, {"formula": "Ti8Ir7Al15", "space_group": "Imm2", "share_of_atoms": 0.301, "formation_energy_eV_per_atom": -0.896, "structure_is_by_analogy": true}, {"formula": "TiAu2", "space_group": "Cmcm", "share_of_atoms": 0.188, "formation_energy_eV_per_atom": -0.489, "structure_is_from": "our own calculations"}, {"formula": "Cr", "share_of_atoms": 0.125}, {"formula": "Ti13Ir8Al9", "space_group": "R3m", "share_of_atoms": 0.058, "formation_energy_eV_per_atom": -0.921, "structure_is_by_analogy": true}], "energy_above_that_mixture_meV_per_atom": 74}, "structure": {"cell": {"a": 4.326, "c": 6.212}, "sites": [["Ti", "2g", 0, 0.5, 0.2372], ["Cr", "1a", 0, 0, 0], ["Ir", "1b", 0.5, 0.5, 0], ["Ir", "1d", 0, 0, 0.5], ["Au", "1c", 0.5, 0.5, 0.5], ["Al", "2g", 0, 0.5, 0.7551]], "relaxed_in": "r²SCAN", "before_relaxation": {"source": "a calculated one from the Open Quantum Materials Database", "space_group": "P-4m2", "cell": {"a": 4.305, "c": 6.32}, "sites": [["Ti", "2g", 0, 0.5, 0.229], ["Cr", "1a", 0, 0, 0], ["Ir", "1b", 0.5, 0.5, 0], ["Ir", "1d", 0, 0, 0.5], ["Au", "1c", 0.5, 0.5, 0.5], ["Al", "2g", 0, 0.5, 0.7582]]}}, "notes_on_the_results": {"notes": ["The formation energy is relative to ω-Ti (lower in r²SCAN than its usual form), antiferromagnetic bcc Cr, fcc Ir, fcc Au and fcc Al.", "The magnetic order is undecided, since the lowest states are too close to rank with confidence."]}, "run_times": {"relaxation_and_ground_state": ["The learned potential PET-OMat, first guess at the structure, which DFT may not use (8 atoms): 11 s on 4 vCPUs (AMD EPYC).", "r²SCAN single point, 12 runs: from 9 s (8 atoms, 72 k-points, spin-polarised) to 43 s (16 atoms, 200 k-points, spin-polarised, light settings) on 4 vCPUs (AMD EPYC), summing to 5.3 min.", "r²SCAN single point, 8 runs (spin-polarised): from 12 s (16 atoms, 196 k-points, light settings) to 61 s (32 atoms, 196 k-points) on 16 vCPUs, summing to 3.4 min.", "r²SCAN relaxation, 7 runs (spin-polarised): from 14 s (8 atoms, 256 k-points, 7 steps) to 71 s (16 atoms, 140 k-points, 9 steps) on 16 vCPUs, summing to 4.2 min.", "r²SCAN relaxation (8 atoms, 360 k-points, 6 steps): 24 s on 4 vCPUs (AMD EPYC).", "r²SCAN single point, 3 runs (8 atoms, spin-polarised, light settings): from 46 s (360 k-points) to 51 s (392 k-points) on 4 vCPUs (AMD EPYC), summing to 2.4 min.", "r²SCAN single point with band energies (8 atoms, 784 k-points, bands at 186 k-points, spin-polarised): 22 s on 16 vCPUs (AMD EPYC).", "r²SCAN single point with density of states (8 atoms, 245 k-points, 1,960-point k-mesh for the density of states, spin-polarised): 10 s on 16 vCPUs (AMD EPYC).", "r²SCAN+SOC single point with density of states (8 atoms, 245 k-points, 1,960-point k-mesh for the density of states): 34 s on 16 vCPUs (AMD EPYC).", "Together these used 2.9 vCPU-hours."]}}